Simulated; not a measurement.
{"material": "amorphous SiO₂/largely crystalline HfO₂ with an oxide layer of 75% Ta and 25% Gd", "family": "dipole layers between amorphous silica and largely crystalline hafnia", "design": {"dopant": "Gd", "codopant": "Ta", "share": 75}, "added_cations_1e14_per_cm2": {"Gd": 1.81, "Ta": 5.44}, "method": "Learned potentials made this structure. NEP89 quenched the two films, and PET-MAD relaxed them, and then, with every mass set to 25 u, melted the middle of the stack at 5000 K, held it at 3200 K for 4.5 ps, cooled it to 1400 K in 9 ps and then to 100 K, and relaxed it. r²SCAN in VASP at 420 eV (PAW, Γ point, dipole correction) then relaxed it for up to 12 steps, towards 0.12 eV/Å. Atoms tagged 0 stayed where the potentials put them, and those tagged 2 moved as one body. A threshold shift is the vacuum step of a blank, which is the same stack with a layer of HfO₂, less this stack's. The learned potential is poor for open 4f shells, so it melted Y in place of Gd, and only the DFT relaxation tells the two apart. There Gd is trivalent, with its 4f electrons held in the core, so their levels are left out of the gap. Our DFT code has no PAW file of Eu, Gd or Yb with 4f in the core, so VASP calculated these cells. The undoped ones are our DFT code's.", "check_against_measurements": "This method missed its check: for six elements, differences between mean shifts were 0.32 V off, where 0.25 was allowed and predicting no change gives 0.44. That supports a large change's direction, and not its size. The other quantities are unchecked. Measured with Gd alone, in other stacks: about −0.35 V from a cap of unknown dose, though +0.11 V without the gate's silicon overlayer (Caraveo-Frescas et al., Applied Physics Letters, 2012).", "limits": "There is no silicon channel, gate metal or fixed charge, and the layer was put at the interface by hand. The potentials have no explicit long-range electrostatics. PET-MAD's energies favour large dipoles more than r²SCAN's do, so it probably exaggerates differences between layers. The slab's free faces can set its gap. The melt's height is fixed by an assumed volume for each oxide, which the added thickness mostly repeats.", "note": "This is one small glass. Its step scatters from glass to glass by 0.6 to 1.2 V, depending on the layer, so only the mean of many is a prediction. A state's shares are of its weight inside VASP's PAW spheres, and another division would give other shares.", "zero_of_the_shifts": "The blank only adds HfO₂ to HfO₂, which should shift nothing, yet its vacuum step lies 0.26 ± 0.05 V from that of the stack with no layer, for an unknown cause. So the zero of these shifts is unsure by about that much, and those from the blank were mostly more negative than the measured ones. This layer's mean shift is negative from the blank and positive from the stack with no layer, so the calculation doesn't show which way it moves a threshold.", "threshold_shift_of_all_cells_V": {"mean": -0.2, "standard_error": 0.069, "cells": 125, "mean_from_the_stack_with_no_layer": 0.067}, "r2SCAN": {"vacuum_step_hafnia_less_silica_eV": 1.139, "slab_gap_eV": 2.205, "highest_filled_state_shares": {"O": 0.92, "Si": 0.0, "Hf": 0.08, "Gd": 0.0, "Ta": 0.0}, "lowest_empty_state_shares": {"O": 0.62, "Si": 0.38, "Hf": 0.0, "Gd": 0.0, "Ta": 0.0}, "threshold_shift_V": -2.727, "largest_force_left_eV_per_angstrom": 0.575, "dopants": {"Gd": {"effective_coordination_number": 6.77, "oxygen_bond_angstrom": 2.345, "share_of_its_oxygens_on_Si": 0.07, "share_of_its_oxygens_on_Hf": 0.73}, "Ta": {"effective_coordination_number": 4.58, "oxygen_bond_angstrom": 1.915, "share_of_its_oxygens_on_Si": 0.15, "share_of_its_oxygens_on_Hf": 0.65}}, "Si_O_Si_bridges": 45, "oxygens_on_one_Si": 5, "O_O_bonds": 0}, "structure_from_the_learned_potentials": {"cell_angstrom": [10.5, 10.5, 30.0], "elements": "O Si O O Si O O O O O O O Si Si O O Si Si O O Si O O O O O O Si Si O Si Si O Si Si Si O Si O O O Si Si O O O O O Si Si O O Si Si O O O O O O Si O O O O Si O O O O Si O O O O Hf O O Hf O O O O O O O Hf O O O O O O Hf O O O O Hf O O O Hf Hf O O Hf Hf O O O O O O O O Hf O Hf O Hf Hf O Hf O Hf O Hf O Hf Hf O Hf O O Hf O Hf Hf O O Hf O Hf O Gd Gd O O Ta Ta O O Ta O Ta O O Ta O O O O O O O O O Ta O", "tags": "11101010001001110000010010011111101100010101111100010010000101001011001012222211221111222121212211221211112221111112122212222121211121212221121111111111111111111111111111", "positions_angstrom": [[3.075, 4.442, 10.76], [1.866, 7.788, 12.012], [7.81, 4.32, 10.998], [10.174, 3.996, 5.388], [5.31, 1.535, 11.788], [6.128, 1.006, 5.865], [5.4, 1.615, 10.153], [4.032, 7.667, 8.489], [0.287, 7.834, 7.703], [8.171, 8.088, 8.053], [4.48, 0.308, 12.428], [9.475, 1.37, 5.779], [5.433, 10.312, 6.76], [4.067, 4.457, 9.565], [9.74, 8.57, 10.058], [8.937, 10.266, 11.929], [9.619, 8.668, 8.453], [2.504, 10.096, 7.021], [2.319, 4.42, 5.766], [2.261, 8.677, 6.219], [0.765, 8.012, 6.159], [6.989, 6.825, 10.166], [1.303, 0.606, 6.648], [10.314, 9.224, 5.548], [8.629, 7.716, 12.402], [5.412, 8.695, 6.442], [7.575, 3.194, 5.689], [0.879, 4.974, 13.201], [4.544, 9.246, 12.04], [5.536, 4.785, 9.969], [6.688, 5.476, 11.036], [8.266, 1.147, 11.487], [10.217, 4.134, 9.988], [4.936, 7.294, 7.185], [3.352, 3.976, 12.385], [9.335, 3.89, 11.339], [6.409, 2.52, 7.992], [6.594, 1.3, 9.053], [6.242, 6.45, 7.632], [9.322, 2.331, 11.75], [8.523, 5.543, 8.611], [9.577, 8.805, 11.668], [10.264, 0.127, 6.432], [7.955, 1.11, 9.867], [9.901, 4.734, 12.58], [2.2, 7.802, 10.402], [6.347, 5.865, 12.524], [5.953, 8.679, 12.505], [9.132, 2.937, 6.096], [0.816, 5.0, 6.02], [6.099, 10.469, 8.242], [4.418, 2.791, 12.21], [6.217, 2.586, 6.366], [9.75, 4.507, 8.485], [1.502, 6.294, 12.466], [9.269, 3.171, 7.7], [0.504, 5.069, 7.618], [4.152, 6.164, 6.308], [0.719, 6.55, 5.455], [4.378, 9.229, 10.441], [3.755, 4.588, 6.539], [1.805, 3.708, 12.744], [2.544, 9.824, 8.613], [3.454, 4.271, 8.102], [0.593, 8.748, 12.273], [7.463, 6.754, 8.624], [3.982, 4.988, 13.412], [6.864, 1.45, 12.265], [3.888, 0.28, 6.619], [4.923, 3.544, 6.04], [3.233, 8.646, 9.486], [9.679, 10.195, 7.895], [1.499, 1.005, 20.332], [2.73, 2.548, 22.592], [0.004, 2.54, 22.787], [4.134, 7.789, 23.083], [2.762, 0.791, 24.544], [8.014, 0.792, 24.544], [10.23, 4.425, 19.197], [3.261, 8.414, 12.693], [10.498, 6.036, 22.792], [8.008, 4.29, 24.558], [1.013, 9.18, 19.37], [6.415, 4.972, 19.754], [1.163, 0.858, 17.355], [6.695, 7.478, 17.401], [9.381, 4.286, 23.083], [2.758, 4.288, 24.553], [0.323, 0.785, 24.602], [9.125, 7.588, 16.746], [2.721, 6.034, 22.595], [3.837, 5.839, 18.839], [7.971, 6.034, 22.597], [7.806, 6.168, 20.554], [7.98, 2.55, 22.597], [0.004, 9.534, 22.784], [6.314, 2.318, 18.008], [3.935, 9.863, 18.988], [1.471, 2.539, 24.175], [8.01, 7.787, 24.548], [9.152, 7.848, 20.809], [5.569, 7.794, 24.612], [7.605, 9.173, 16.921], [10.424, 0.595, 19.18], [1.426, 3.998, 20.221], [9.182, 4.541, 20.881], [4.134, 4.29, 23.082], [6.722, 2.542, 24.18], [5.25, 9.539, 22.791], [6.236, 0.002, 16.072], [9.314, 0.437, 20.818], [6.542, 0.607, 20.758], [8.321, 1.721, 16.013], [3.869, 4.32, 21.02], [4.08, 2.595, 19.057], [0.319, 7.788, 24.607], [5.349, 5.062, 14.917], [5.574, 0.79, 24.605], [9.386, 7.785, 23.08], [5.567, 4.29, 24.611], [7.779, 9.571, 20.423], [4.14, 0.792, 23.079], [2.758, 7.787, 24.55], [6.718, 6.04, 24.183], [5.255, 2.543, 22.79], [5.141, 4.293, 18.521], [5.247, 6.042, 22.796], [2.626, 9.704, 20.464], [2.728, 9.538, 22.594], [2.614, 5.865, 20.455], [10.317, 7.708, 18.615], [9.918, 2.476, 18.636], [1.47, 9.535, 24.175], [1.564, 2.183, 15.078], [7.98, 9.538, 22.595], [2.773, 2.588, 20.557], [0.316, 4.286, 24.609], [9.391, 0.787, 23.077], [6.72, 9.539, 24.177], [3.927, 0.825, 20.997], [9.069, 9.567, 18.463], [1.466, 6.034, 24.179], [6.578, 7.811, 20.446], [5.333, 0.862, 19.298], [3.706, 5.04, 16.161], [10.272, 2.697, 16.376], [4.991, 7.892, 18.858], [5.994, 3.175, 14.869], [2.286, 7.081, 14.912], [7.985, 6.0, 16.764], [2.549, 1.022, 16.051], [4.175, 1.748, 16.447], [3.466, 7.781, 20.767], [3.671, 8.215, 15.178], [1.199, 7.016, 17.296], [1.88, 5.604, 16.301], [0.744, 4.996, 14.813], [2.976, 9.993, 15.004], [6.467, 1.846, 16.173], [7.458, 6.013, 14.881], [8.856, 6.106, 18.766], [5.248, 7.255, 14.584], [7.682, 8.751, 14.846], [3.915, 8.094, 16.928], [1.143, 4.275, 17.418], [9.059, 4.499, 16.875], [6.54, 9.793, 18.606], [0.795, 6.305, 19.721], [7.101, 7.571, 13.607], [6.222, 4.986, 16.926]]}, "structure_after_r2SCAN": {"cell_angstrom": [10.5, 10.5, 30.0], "elements": "O Si O O Si O O O O O O O Si Si O O Si Si O O Si O O O O O O Si Si O Si Si O Si Si Si O Si O O O Si Si O O O O O Si Si O O Si Si O O O O O O Si O O O O Si O O O O Si O O O O Hf O O Hf O O O O O O O Hf O O O O O O Hf O O O O Hf O O O Hf Hf O O Hf Hf O O O O O O O O Hf O Hf O Hf Hf O Hf O Hf O Hf O Hf Hf O Hf O O Hf O Hf Hf O O Hf O Hf O Gd Gd O O Ta Ta O O Ta O Ta O O Ta O O O O O O O O O Ta O", "tags": "11101010001001110000010010011111101100010101111100010010000101001011001012222211221111222121212211221211112221111112122212222121211121212221121111111111111111111111111111", "positions_angstrom": [[3.011, 4.54, 10.754], [1.862, 7.856, 12.019], [7.822, 4.451, 11.045], [10.174, 3.996, 5.388], [5.279, 1.639, 11.776], [6.128, 1.006, 5.865], [5.393, 1.639, 10.134], [4.032, 7.667, 8.489], [0.287, 7.834, 7.703], [8.171, 8.088, 8.053], [4.417, 0.421, 12.395], [9.475, 1.37, 5.779], [5.433, 10.312, 6.76], [4.035, 4.516, 9.583], [9.742, 8.624, 10.052], [8.967, 10.366, 11.922], [9.619, 8.668, 8.453], [2.504, 10.096, 7.021], [2.319, 4.42, 5.766], [2.261, 8.677, 6.219], [0.765, 8.012, 6.159], [6.969, 6.873, 10.15], [1.303, 0.606, 6.648], [10.314, 9.224, 5.548], [8.643, 7.817, 12.379], [5.412, 8.695, 6.442], [7.575, 3.194, 5.689], [0.889, 5.089, 13.33], [4.534, 9.365, 11.996], [5.502, 4.838, 10.009], [6.652, 5.56, 11.074], [8.251, 1.23, 11.501], [10.198, 4.176, 10.005], [4.936, 7.294, 7.185], [3.306, 4.089, 12.391], [9.343, 4.001, 11.397], [6.409, 2.52, 7.992], [6.594, 1.3, 9.053], [6.242, 6.45, 7.632], [9.279, 2.432, 11.771], [8.523, 5.543, 8.611], [9.594, 8.9, 11.66], [10.264, 0.127, 6.432], [7.946, 1.136, 9.877], [9.92, 4.823, 12.652], [2.213, 7.8, 10.409], [6.269, 5.983, 12.538], [5.974, 8.836, 12.376], [9.132, 2.937, 6.096], [0.816, 5.0, 6.02], [6.099, 10.469, 8.242], [4.389, 2.916, 12.148], [6.217, 2.586, 6.366], [9.75, 4.507, 8.485], [1.466, 6.398, 12.517], [9.269, 3.171, 7.7], [0.504, 5.069, 7.618], [4.152, 6.164, 6.308], [0.719, 6.55, 5.455], [4.349, 9.311, 10.402], [3.755, 4.588, 6.539], [1.778, 3.813, 12.8], [2.544, 9.824, 8.613], [3.454, 4.271, 8.102], [0.618, 8.864, 12.232], [7.463, 6.754, 8.624], [3.917, 5.169, 13.36], [6.833, 1.526, 12.253], [3.888, 0.28, 6.619], [4.923, 3.544, 6.04], [3.227, 8.645, 9.487], [9.679, 10.195, 7.895], [1.226, 1.404, 20.2], [2.364, 2.986, 22.445], [-0.362, 2.978, 22.639], [3.768, 8.228, 22.935], [2.396, 1.229, 24.396], [7.648, 1.23, 24.396], [9.883, 4.808, 19.14], [3.261, 8.517, 12.662], [10.132, 6.475, 22.644], [7.642, 4.729, 24.41], [0.717, 9.554, 19.315], [5.815, 5.888, 19.361], [0.942, 1.132, 17.303], [6.497, 7.783, 17.28], [9.015, 4.725, 22.935], [2.392, 4.727, 24.405], [-0.043, 1.223, 24.454], [8.942, 7.978, 16.688], [2.355, 6.472, 22.448], [3.19, 6.12, 18.492], [7.605, 6.472, 22.449], [7.41, 6.647, 20.43], [7.615, 2.988, 22.449], [-0.361, 9.973, 22.636], [6.064, 2.715, 17.895], [3.635, 10.215, 18.837], [1.106, 2.977, 24.027], [7.645, 8.226, 24.4], [8.809, 8.251, 20.654], [5.203, 8.232, 24.465], [7.396, 9.495, 16.856], [10.138, 0.979, 19.107], [1.064, 4.388, 20.195], [8.723, 4.954, 20.723], [3.768, 4.729, 22.934], [6.357, 2.981, 24.032], [4.884, 9.977, 22.643], [6.222, 0.354, 15.876], [8.996, 0.864, 20.705], [6.227, 1.075, 20.526], [8.199, 2.239, 15.964], [3.522, 4.76, 20.874], [3.786, 3.066, 18.889], [-0.047, 8.226, 24.46], [5.348, 5.317, 14.784], [5.208, 1.229, 24.457], [9.02, 8.224, 22.932], [5.201, 4.729, 24.463], [7.443, 10.039, 20.309], [3.774, 1.231, 22.931], [2.393, 8.226, 24.402], [6.352, 6.478, 24.035], [4.889, 2.982, 22.642], [4.746, 4.712, 18.148], [4.881, 6.48, 22.648], [2.35, 10.117, 20.324], [2.362, 9.976, 22.446], [2.234, 6.231, 20.335], [10.03, 8.112, 18.575], [9.732, 2.853, 18.55], [1.105, 9.973, 24.027], [1.556, 2.381, 15.045], [7.614, 9.976, 22.447], [2.473, 3.011, 20.41], [-0.049, 4.724, 24.461], [9.025, 1.225, 22.929], [6.355, 9.978, 24.029], [3.63, 1.261, 20.821], [8.784, 9.962, 18.379], [1.101, 6.473, 24.031], [6.257, 8.33, 20.486], [4.992, 1.263, 19.091], [3.785, 5.223, 16.2], [10.257, 3.072, 16.316], [4.768, 8.16, 18.838], [5.817, 3.406, 14.68], [2.243, 7.226, 14.914], [7.851, 6.338, 16.767], [2.405, 1.148, 16.054], [4.062, 1.827, 16.451], [3.125, 8.145, 20.604], [3.577, 8.446, 15.062], [0.957, 7.37, 17.274], [1.906, 5.962, 16.533], [0.813, 5.164, 14.945], [2.76, 10.173, 14.875], [6.351, 2.205, 16.079], [7.449, 6.26, 14.804], [8.518, 6.541, 18.705], [5.207, 7.504, 14.522], [7.62, 9.047, 14.749], [3.78, 8.364, 16.823], [1.112, 4.57, 17.462], [9.078, 4.93, 16.962], [6.227, 10.128, 18.447], [0.412, 6.671, 19.661], [7.096, 7.79, 13.586], [6.206, 5.178, 16.74]]}, "run_times": ["melt and quench of 2 cells with the learned potential PET-MAD, 64 runs (170 atoms): 2,797 to 6,468 s each on 4 vCPUs (AMD EPYC, Intel Xeon).", "r²SCAN relaxation in VASP, 127 runs (170 atoms): 1,144 to 11,300 s each on 16 vCPUs (AMD EPYC, Intel Xeon).", "HSE06 single point in VASP, 4 runs (170 atoms): 1,618 to 2,633 s each on 16 vCPUs (AMD EPYC)."]}